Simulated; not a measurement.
{"formula": "Mg3BiN", "space_group": "Pm-3m", "property": "self-trapping of a carrier as a small polaron", "of": {"carrier": "electron"}, "method": {"name": "r²SCAN supercell at one k-point, searched from several distortions in PBEsol, with the carrier's self-interaction avoided by taking its energy from an orbital of the distorted, neutral cell and its forces from a run with a twentieth of it", "program": "VASP 6.6.1, with our DFT code for the permittivities", "known_error": "In 34 cases in oxides and halides, of which only three were free holes, it agreed with measurement on whether a carrier traps itself."}, "notes": ["A starting distortion around a single atom was calculated for Mg, and for no other element.", "The values leave out spin–orbit coupling.", "The remaining notes are on the crystal's structure and ground state.", "Without spin–orbit coupling, the gap in r²SCAN of a compound of Pb, Bi or Po can be far wider than the real one, as it is in PbTe and Bi₂Te₃.", "With spin–orbit coupling a gap in r²SCAN is usually too narrow, so it needn't be nearer the real one than the gap without."], "structure": {"cell": {"a": 4.396}, "sites": [["Mg", "3c", 0, 0.5, 0.5], ["Bi", "1a", 0, 0, 0], ["N", "1b", 0.5, 0.5, 0.5]], "relaxed_in": "r²SCAN", "starting_structure": "a calculated one from the Open Quantum Materials Database"}, "values": {"trapping_energy_eV": 0.0}, "ground_state": {"method": "r²SCAN", "program": "our DFT code", "energy_above_hull_meV_per_atom": 0, "magnetic_order": "none"}, "notes_on_the_results": {"notes": ["The supercell has 50 atoms, and its images lie 9.8 Å apart. In that cell, at one mean-value k-point, away from Γ, VASP relaxed two starting distortions with PBEsol, in which none bound the electron, and then the likeliest of them with r²SCAN. In r²SCAN, at that k-point, the undistorted cell's lowest empty orbital is 46% on Mg, 29% on Bi and 24% on N, counting only what lies within spheres about the atoms, which would miss much of it if it is s-like.", "No self-trapped electron was found. From the likeliest starting structure it spread too far to count as localised in both functionals, even when the forces that it exerts on the atoms were artificially increased. So the trapping energy is given as 0. A large polaron, wider than the cell, isn't ruled out."]}, "run_times": {"this_property": ["Our DFT code, r²SCAN single point (5 atoms, 108 k-points): 5 s on 4 vCPUs (AMD EPYC).", "Our DFT code, r²SCAN DFPT Γ-point phonons, permittivity and Born charges with their ground state (5 atoms, 256 k-points, 2,048-point k-mesh for the density and further k-points of its own for the field's response): 2.0 min on 4 vCPUs (Intel Xeon)."]}}